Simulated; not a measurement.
{"formula": "AmAsO4", "space_group": "I4_1/a", "property": "magnetic ground state among collinear orders", "method": {"name": "r²SCAN", "program": "dft", "known_error": "On compounds of Ce, Yb and the actinides in our tests, it told rightly whether a magnet has a net moment or is an antiferromagnet in 29 of 41, and gave moments to 30 of 43 that have no magnetic order."}, "notes": ["The moments are spins alone, and a site's is that within a sphere whose radius is about 0.4 of its atom's shortest bond.", "The values with spin–orbit coupling rest on a further run, with no atom moved and the spins started along c. All the others leave it out.", "Nearly all the compounds of Am from which the hull is built are copies of like elements' compounds, so a missing competing phase is likelier than usual.", "A partly filled 5f shell has several states in r²SCAN, and a calculation can end in one that is up to 0.1 eV per atom above the lowest, with another gap and another ranking of the magnetic orders. In our tests against measurement, r²SCAN bound trivalent americium too weakly, by about 0.8 eV for each Am atom, and tetravalent by 0.4. So it can make americium divalent where it really isn't.", "The moments on americium are the spins alone, without the orbital moment. In trivalent americium, the usual kind, the orbital moment cancels the spin, so americium may really have no moment.", "The fillings of the 5f orbitals in these states weren't compared, so some of the difference between them may not be a coupling of the spins.", "r²SCAN puts the filled 5f levels of americium too high and the empty ones too low, so the real gap may be much wider than r²SCAN's, as it was by 1.5 to 2 eV in our tests of three dioxides.", "The ground state's two gaps alone don't show whether spin–orbit coupling has inverted the bands.", "With spin–orbit coupling a gap in r²SCAN is usually too narrow, unless the bands are inverted, so it needn't be nearer the real one than the gap without."], "caution": "Some of these results are doubtful; see the notes after them.", "values": {"magnetic_order": "antiferromagnetic", "kind_of_order_is_decided_in_this_method": true, "net_moment_μB_per_formula_unit": 0.0, "site_moments_μB": {"Am": [5.53, -5.53]}, "with_spin_orbit": {"sizes_of_spin_moments_μB": {"Am": 5.36}}, "without_it_on_the_same_k_points": {"sizes_of_spin_moments_μB": {"Am": 5.53}}, "list_of_orders_from_another_structure_or_filling": [{"order": "the ground state's order (spins opposed in all of the Am–Am pairs at 3.86 Å and none at 5.13 Å)", "energy_meV_per_magnetic_atom": -169}, {"order": "spins opposed in 3/4 of the Am–Am pairs at 3.86 Å and half at 5.13 Å", "energy_meV_per_magnetic_atom": -166}, {"order": "spins opposed in half of the Am–Am pairs at 3.86 Å and all at 5.13 Å", "energy_meV_per_magnetic_atom": -165}, {"order": "spins opposed in half of the Am–Am pairs at 3.86 Å and none at 5.13 Å", "energy_meV_per_magnetic_atom": -164}, {"order": "parallel spins", "energy_meV_per_magnetic_atom": 0}]}, "structure": {"origin_choice": 2, "cell": {"a": 5.124, "c": 11.502}, "sites": [["Am", "4a", 0, 0.25, 0.125], ["As", "4b", 0, 0.25, 0.625], ["O", "16f", 0.1376, 0.0059, 0.704]], "relaxed_in": "r²SCAN", "starting_structure": "a guess, made by putting other elements into another crystal's structure, with its cell estimated from like compounds, by learned potentials and a fit to DFT's volumes"}, "ground_state": {"method": "r²SCAN", "program": "dft", "energy_above_hull_meV_per_atom": 0}, "notes_on_the_results": {"notes": ["By their coarse meshes of k-points, the list's energies can be several meV off.", "The runs in the list of orders had another structure, spin state or filling of the orbitals than the ground state, so their energies don't measure the coupling of its spins.", "Spins are opposed in all of the Am–Am pairs at 3.85 Å and in none at 5.12 Å. The spins form alternating (001) layers, 2.9 Å apart.", "This is the lowest state found from 12 collinear starts. The list's distances and energies, per Am, are from rougher runs with fewer k-points, on the structure to which parallel spins first relaxed. With the two compared states relaxed and with the full k-points, this state lies 93 meV per Am below parallel spins. The list leaves out further states, from −164 up. In the list, the state at 0 is a metal.", "Parallel spins gain 83 meV per Am on leaving the crystal's symmetry, under which the electrons share a degenerate level's orbitals equally. That comes from filling some of those orbitals rather than others, together with the distortion, and mostly from the filling if the atoms hardly move. The comparison of the orders allows for it.", "Spin–orbit coupling, which the search of orders leaves out, splits an f shell's levels by itself, so the real crystal may gain nothing by distorting."]}}